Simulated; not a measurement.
{"formula": "Bi5In2O12", "space_group": "C2/m", "property": "plasma frequency and Fermi velocity", "method": {"name": "r²SCAN", "program": "The DFT code and BoltzTraP2 26.3.1", "known_error": "In our tests on 28 metals, its plasma frequencies missed the measured ones by 13% in the median and were mostly too high, most of all in the magnets Fe and FeSn, at 1.7 and 2.6 times the measured."}, "notes": ["BoltzTraP2 interpolated the bands from 582 irreducible k-points. The sums over the Fermi surface are at 300 K, without spin–orbit coupling. The plasma frequency is Drude's, unscreened. All electrons are taken to have one mean free path λ, which isn't calculated. Correlations that make electrons heavier are left out.", "These are the figures of the magnetic order that is given, and can change much with that order.", "The remaining notes are on the crystal's structure and ground state.", "Without a U, r²SCAN can turn an insulating oxide or halide with moments into a metal.", "r²SCAN can give a metal moments that are too large, or that the real one lacks, and can choose the wrong order."], "caution": "Some of these results are doubtful; see the notes after them.", "structure": {"cell": {"a": 12.326, "b": 6.49, "c": 7.149, "beta": 105.92}, "sites": [["Bi", "2a", 0, 0, 0], ["Bi", "4i", 0.3063, 0, 0.6473], ["Bi", "4i", 0.309, 0, 0.1374], ["In", "4h", 0, 0.2412, 0.5], ["O", "4i", 0.0208, 0, 0.3101], ["O", "4i", 0.4944, 0, 0.6993], ["O", "8j", 0.1376, 0.2136, 0.0408], ["O", "8j", 0.1776, 0.2946, 0.6026]], "relaxed_in": "r²SCAN", "starting_structure": "a calculated one from the Alexandria database"}, "values": {"plasma_frequency_eV": 1.23, "rms_fermi_velocity_1e5_m_per_s": 1.99, "resistivity_times_mean_free_path_1e-16_ohm_m2": 71.3, "lowest_plasma_frequency_eV": 0.33, "highest_plasma_frequency_eV": 1.99, "resistivity_times_mean_free_path_along_best_axis_1e-16_ohm_m2": 28.2, "resistivity_times_mean_free_path_along_worst_axis_1e-16_ohm_m2": 596, "spin_polarisation_of_current_percent": -91}, "ground_state": {"method": "r²SCAN", "program": "dft", "energy_above_hull_meV_per_atom": 85, "magnetic_order": "ferromagnetic", "kind_of_order_is_decided_in_this_method": false}, "notes_on_the_results": {"notes": ["The plasma frequency is 1.99 eV along b, 0.69 along a and 0.33 normal to the ab plane, with a root mean square of 1.23.", "The resistivity times λ is 28.2 × 10⁻¹⁶ Ω m² along b, 200 along a and 596 normal to the ab plane, with a harmonic mean of 71.3.", "The mean plasma frequency is 0.27 eV for the majority spin and 1.20 eV for the minority spin, which add in squares. In these sums the two spins have 0.04 and 0.17 states per eV and atom, with root-mean-square velocities of 0.98 and 2.17 × 10⁵ m/s. With one relaxation time, the current's spin polarisation is 91%, in favour of the minority spin.", "In this method it has few carriers, whose number rests on a slight overlap of the bands, so these figures are only rough.", "The remaining notes are on the crystal's structure and ground state.", "The magnetic order is undecided, since the lowest states are too close to rank with confidence.", "By the formula's charges, its Bi has a partly filled s shell, so in the real crystal those ions may split into two valences, and have no moments. In our tests the lowest forms of BaBiO₃, SrBiO₃ and BiO₂ had two Bi sites and no moments."]}, "run_times": {"this_property": ["r²SCAN single point with band energies, 5 runs (19 atoms, 360 k-points, spin-polarised): from 48 s (bands at 82 k-points) to 94 s (bands at 582 k-points) on 16 vCPUs (AMD EPYC), summing to 5.8 min.", "BoltzTraP2, band interpolation and Boltzmann transport, 3 runs (19 atoms, 6 bands): from 3 s (82 irreducible k-points) to 4 s (582 irreducible k-points) on 4 vCPUs (Intel Xeon), summing to 11 s.", "Together these used 93 vCPU-minutes."]}}